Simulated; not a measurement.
{"step": "CH3C(CH2)CH2* → tmm* + H*", "abbreviations": {"tmm": "trimethylenemethane, C4H6"}, "face": "Cu(111)", "about": "Part of a network of reactions for the thermal atomic layer deposition of Cu on itself. The slab was cut from the crystal at rev-vdW-DF2's lattice (a = 3.608 Å), and is 6.2 Å thick, with its lowest 50% of atoms held. In rev-vdW-DF2's tests of this slab with Cl, CO and an adatom, a finer k-mesh than the energies' moved an energy of adsorption by up to 0.02 eV (1.4%), a wider cell (where the site was the same) by 0.03 eV (2.2%), and more held layers by 0.04 eV (3.0%), where the percentages are of those energies' mean size.", "method": "Plane-wave PAW DFT in our DFT code. rev-vdW-DF2 made the structures and vibrations, from starts that learned potentials proposed, and r²SCAN+rVV10, optB88-vdW and RPBE are single points on those structures. optB88-vdW is close kin to rev-vdW-DF2, so their agreement shows little, and RPBE has no dispersion, so it binds large fragments too weakly. A star marks what is adsorbed. Each fragment is alone in its cell on a clean face, where a film that grows is crowded and rough. Energies are electronic, with no zero-point energy unless they say so. The slab is Cu64, with its lowest 32 atoms held, in a cell of 0.90 nm² by 22.5 Å, with a dipole correction. Its k-mesh is 2×2 shifted for structures and 4×4 shifted for energies, which are extrapolated from a Gaussian smearing of 0.2 eV. Each energy had a search for lower electronic states. rev-vdW-DF2's also tested for a magnet, and the other methods have spin only where it found one. Wavenumbers are with the slab held still, so by the reduced mass the stretch of a bond to one of its atoms is too low, by up to about half where that atom is much the lighter. Reactants and products are each at their lowest found, and apart, from runs that aren't among those timed here. Atoms count as bonded within 1.22 times the sum of their covalent radii plus 0.1 Å, and hollows of different stacking aren't told apart.", "search": "The learned potential PET-MAD began 18 scans and 40 guesses with the bonds half made, and refined the lowest, which it also tried at 24 other places. Another learned potential climbed from 32 copies of the lowest tops. DFT tried 3 of the lowest paths, and a lower one may exist. Moves between sites and conformers are taken to be faster than the step. One calculator jumped between all these structures, which is the likely cause of any warning on its trajectory's energy.", "known_errors": ["Against 15 barriers of small molecules on Ru, Rh, Ir and NiAl, derived from measurements (three are those of functionals that match molecular beams, one of them RPBE), the mean absolute error was 0.41 eV (46% of the mean size) in rev-vdW-DF2, 0.50 (55%) in r²SCAN+rVV10, 0.35 (39%) in optB88-vdW and 0.16 (18%) in RPBE. On average rev-vdW-DF2 put the 7 from the gas 0.56 eV (77%) too low, the 5 splittings on the surface 0.29 eV (31%) too low and the 3 recombinations 0.28 eV (22%) too high. In rev-vdW-DF2, 29 differences between them of over 0.2 eV (0.87 on average) were 58% off, and 86% had the right sign. So rev-vdW-DF2 missed our pass mark (0.2 eV and 25%, with differences under 50% off and 85% right in sign). RPBE met it. Trends between faces are barely tested. No measured case had a halogen, a precursor or a large ligand, or was on Mo or a silicide.", "A random 162 steps were searched again on PET-MAD alone, about three times as hard and from another seed. In rev-vdW-DF2 its top was over 0.1 eV lower (about 14% of a typical barrier) in 24, and that much higher in 11. Only 10 of the lower ones were converged saddles that lead to the products, and those were at most 0.5 eV lower.", "As a test of the program alone, VASP made r²SCAN+rVV10 single points on the same structures for 1099 steps of smaller fragments without spin. Its barriers differed from our DFT code's by a mean 0.004 eV (0.6% of their mean size), and by at most 0.03."], "outcome": "The top is a saddle that was converged on DFT's forces, with a negative curvature along its mode. DFT relaxations from its two sides gave the structures before and after it. Those could stop at 0.05 eV/Å, so either may be a shelf and no true minimum.", "top_above_the_reactants_eV": {"rev-vdW-DF2": 1.05, "r²SCAN+rVV10": 0.98, "optB88-vdW": 1.16, "RPBE": 1.25, "range": "0.27 eV, 24% of their mean size (0.18 eV without RPBE)"}, "reaction_energy_eV": {"rev-vdW-DF2": 0.38, "r²SCAN+rVV10": 0.23, "optB88-vdW": 0.45, "RPBE": 0.57, "range": "0.34 eV, 83% of their mean size (0.22 eV without RPBE)", "signs": "agree"}, "rates": {"about": "By transition-state theory, at kT/h over the highest in free energy of the top and the two sides, with no tunnelling, diffusion or count of equivalent paths. Where two fragments meet, a constant is per site, and is to be multiplied by both coverages. The adsorbate's atoms vibrate harmonically on a rigid slab, with imaginary modes and those under 50 cm⁻¹ raised to that, which understates the entropy of what is loosely bound.", "°C": [200, 300, 400], "forward": {"rev-vdW-DF2_zero_point_change_to_the_top_eV": -0.17, "rev-vdW-DF2_prefactor_over_the_top_at_300_°C_per_s": "1.6e+12", "log10_rate_constant_per_s": {"rev-vdW-DF2": [2.8, 4.5, 5.7], "r²SCAN+rVV10": [3.6, 5.1, 6.2], "optB88-vdW": [1.7, 3.6, 4.9], "RPBE": [0.7, 2.7, 4.2], "range": [2.9, 2.4, 2.0], "range_without_RPBE": [1.9, 1.5, 1.3]}}, "backward": {"rev-vdW-DF2_zero_point_change_to_the_top_eV": -0.04, "rev-vdW-DF2_prefactor_over_the_top_at_300_°C_per_s": "9.8e+12", "log10_rate_constant_per_s": {"rev-vdW-DF2": [6.3, 7.5, 8.4], "r²SCAN+rVV10": [5.3, 6.7, 7.7], "optB88-vdW": [5.9, 7.2, 8.1], "RPBE": [6.2, 7.4, 8.3], "range": [1.0, 0.8, 0.7], "range_without_RPBE": [1.0, 0.8, 0.7]}}}, "in_rev-vdW-DF2": {"apart": {"CH3C(CH2)CH2*": "C to 1 Cu (×2)", "tmm*": "C to 1 Cu (×3)", "H*": "H to 3 Cu"}, "along_the_path": {"before": {"eV_against_the_top_on_the_structures_mesh": -1.01, "parting_C8–H11_Å": 1.1, "bonded": "C to 1 Cu (×2)"}, "top": {"eV_against_the_top_on_the_structures_mesh": 0.0, "parting_C8–H11_Å": 1.66, "bonded": "C to 1 Cu (×3); H to 1 Cu"}, "after": {"eV_against_the_top_on_the_structures_mesh": -0.39, "parting_C8–H11_Å": 2.58, "bonded": "C to 1 Cu (×3); H to 3 Cu"}}, "at_the_top": {"bonds_to_the_slab_Å": {"C1–Cu(s)": [2.07], "C5–Cu(s)": [2.06], "C8–Cu(s)": [2.23], "H11–Cu(s)": [1.62]}, "own_bonds_Å": {"C1–C4": 1.44, "C4–C5": 1.44, "C4–C8": 1.46}, "bader_charge_e": -0.41, "bader_charges_e": {"C1": -0.17, "C4": -0.03, "C5": -0.17, "C8": -0.14}, "work_function_eV": {"clean": 5.02, "with_it": 4.28}, "d_band_centre_of_the_bonded_atoms_when_clean_eV": -2.44, "largest_move_of_a_slab_atom_Å": 0.14, "wavenumbers_cm-1": "985i 77 88 93 252 314 329 344 414 416 597 620 693 796 828 850 881 991 999 1016 1041 1278 1302 1395 1422 1424 1440 2998 3002 3014 3074 3078 3093", "structure_Å": "C1 0.00 0.00 2.16; H2 -0.92 -0.49 2.50; H3 0.91 -0.49 2.52; C4 -0.01 1.44 2.20; C5 -1.25 2.17 2.15; H6 -2.13 1.63 2.50; H7 -1.21 3.21 2.51; C8 1.25 2.16 2.32; H9 2.08 1.58 2.73; H10 1.17 3.17 2.74; H11 2.25 2.76 1.13; Cu(s) -0.10 -0.18 0.10; Cu(s) -1.46 2.17 0.10; Cu(s) 1.17 2.12 0.09"}}, "run_times": ["a search for a fragment's poses with the learned potential PET-MAD (75 atoms): 491 s on 16 vCPUs (AMD EPYC).", "a search for a step's saddles with the learned potential PET-MAD (75 atoms): 355 s on 16 vCPUs (Intel Xeon).", "rev-vdW-DF2 search for a saddle and its ends in our DFT code, with the learned potential PET-MAD choosing the steps (75 atoms): 695 s on 16 vCPUs (AMD EPYC).", "rev-vdW-DF2 relaxation of a slab in our DFT code (64 atoms): 33 s on 16 vCPUs (AMD EPYC).", "rev-vdW-DF2 single point on a slab in our DFT code, with a search for lower electronic states, 3 runs (64 to 75 atoms): 61 to 394 s each on 16 vCPUs (AMD EPYC, Intel Xeon).", "r²SCAN+rVV10 single point on a slab in our DFT code, with a search for lower electronic states, 2 runs (64 to 75 atoms): 156 to 323 s each on 16 vCPUs (AMD EPYC).", "optB88-vdW single point on a slab in our DFT code, with a search for lower electronic states, 2 runs (64 to 75 atoms): 51 to 253 s each on 16 vCPUs (AMD EPYC, Intel Xeon).", "RPBE single point on a slab in our DFT code, with a search for lower electronic states, 2 runs (64 to 75 atoms): 42 to 202 s each on 16 vCPUs (AMD EPYC, Intel Xeon).", "searches for saddles and their ends with a learned potential, and not DFT (75 atoms): 6 s on one shared H100.", "rev-vdW-DF2 force constants of an adsorbate by finite differences in our DFT code, 2 runs (75 atoms): 281 to 1,580 s each on 16 vCPUs (AMD EPYC, Intel Xeon)."]}